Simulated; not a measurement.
{"material": "an amorphous solid of 81.5% SiO₂, 18.5% Na₂O by moles", "nominal_atomic_percent": {"Na": 12.33, "O": 60.5, "Si": 27.17}, "how_its_cells_were_made": "The learned potential PET-MAD-S 1.6 cooled 6 melts of about 98 atoms (starting temperature 3900 to 4300 K) at 86 to 95 K/ps, with its pressure corrected to DFT's, to 45% of their starting temperature, and then to 300 K in a few ps. VASP, in r²SCAN+rVV10 without spin, then relaxed each glass's atoms and volume at 0 K. Springs kept the hot anions from pairing. So fast a quench leaves more disorder than a real glass has, and the composition may really crystallise or unmix.", "cell": "Number 3 of 6. One cell's values scatter about the glass's.", "atoms_in_the_cell": {"Na": 12, "O": 60, "Si": 27}, "structure": {"method": "A learned potential's quench, last relaxed in r²SCAN+rVV10 by our DFT code.", "cubic_cell_side_angstrom": 11.195, "positions_angstrom": {"Na": [[5.58, 2.69, 6.6], [4.85, 6.89, 9.78], [1.04, 9.39, 11.19], [5.7, 4.71, 4.24], [8.47, 5.07, 3.49], [10.21, 6.05, 9.21], [0.46, 3.21, 0.47], [5.83, 7.85, 3.98], [5.22, 9.41, 0.14], [2.89, 0.63, 0.84], [2.85, 5.83, 4.12], [8.67, 7.98, 1.61]], "O": [[2.48, 4.53, 0.76], [5.22, 0.64, 10.81], [0.73, 2.99, 6.15], [10.18, 7.76, 6.18], [9.0, 9.6, 4.73], [0.87, 6.47, 7.61], [5.0, 5.27, 0.65], [2.68, 0.89, 3.57], [6.43, 7.5, 0.3], [2.54, 5.61, 9.55], [6.66, 6.13, 2.64], [9.4, 10.56, 9.03], [3.31, 2.55, 5.62], [3.09, 9.58, 1.18], [8.09, 8.45, 8.28], [6.19, 1.82, 8.65], [5.05, 8.82, 6.4], [4.44, 7.42, 2.03], [9.98, 3.39, 4.3], [7.56, 4.03, 8.72], [7.08, 4.25, 6.07], [7.75, 10.66, 6.85], [11.19, 5.38, 5.41], [9.33, 7.16, 3.66], [0.25, 5.45, 10.9], [7.88, 2.38, 3.61], [3.34, 9.16, 4.55], [5.24, 1.94, 4.07], [10.06, 9.72, 1.14], [1.97, 7.79, 2.83], [8.73, 1.85, 9.31], [0.97, 10.04, 4.06], [6.04, 6.84, 7.66], [9.61, 3.84, 6.94], [10.24, 0.88, 11.16], [0.76, 0.27, 1.83], [2.72, 9.76, 7.11], [1.41, 7.59, 5.27], [2.36, 1.93, 7.95], [8.54, 6.02, 7.61], [9.48, 0.94, 2.46], [3.83, 8.91, 9.54], [6.88, 2.7, 11.01], [2.28, 7.17, 0.38], [1.95, 10.84, 9.36], [9.16, 0.98, 5.28], [0.0, 1.27, 8.76], [6.96, 11.16, 4.3], [4.35, 0.03, 8.37], [3.9, 4.33, 2.98], [4.7, 6.41, 5.28], [3.48, 6.92, 7.56], [2.61, 4.49, 7.16], [7.65, 7.66, 5.73], [4.44, 2.71, 0.96], [1.88, 1.97, 10.59], [6.78, 10.49, 9.27], [0.1, 1.37, 4.08], [6.32, 1.05, 1.89], [4.27, 0.13, 5.58]], "Si": [[3.21, 10.05, 8.67], [10.34, 0.04, 1.38], [2.36, 5.86, 7.98], [1.58, 1.27, 9.24], [4.79, 7.18, 6.63], [3.01, 8.05, 1.56], [3.96, 4.24, 1.42], [5.76, 6.55, 1.39], [1.11, 0.35, 3.43], [1.85, 8.69, 4.15], [5.61, 0.41, 9.24], [8.03, 10.06, 8.33], [10.66, 3.87, 5.7], [8.22, 10.88, 5.31], [6.66, 1.35, 3.46], [5.74, 1.85, 0.61], [9.09, 8.0, 4.95], [1.8, 5.7, 11.03], [3.85, 9.81, 5.95], [2.21, 2.97, 6.75], [7.36, 2.64, 9.46], [7.56, 7.27, 7.3], [0.28, 6.82, 6.11], [9.6, 1.78, 3.91], [3.82, 1.36, 4.63], [8.12, 4.47, 7.22], [9.91, 0.8, 9.58]]}}, "density": {"method": "The volume that VASP's r²SCAN+rVV10 gave after the learned potential's quench.", "known_error": "It was 4% from the measured density (root mean square) in 45 oxide glasses and dense films.", "g_per_cm3": 2.36}, "thermal_conductivity": {"method": "Calculated by the harmonic theory of Allen and Feldman, in r²SCAN+rVV10 without spin, by our plane-wave PAW DFT code. That relaxed the cell's atoms again at its volume, to 0.003 eV/Å, and found its force constants by perturbation theory, at 500 eV and Γ. They were interpolated to 4×4×4 wavevectors, with the long-ranged forces of the Born charges. A mode's diffusivity sums its couplings to the others by the heat flux, and we gave that sum's delta function a Gaussian's standard deviation of 1.3 meV, which is four spacings of the lower half of the modes. The modes have Bose–Einstein statistics, and the structure is frozen at every temperature. Anharmonicity, the long free paths of sound waves, any electrons' heat and a film's interfaces are left out.", "known_error": "It usually reads low, and it failed its check on films. For about 55 bulk oxide glasses at room temperature, it gave a median 0.8 of the measured value, and 0.65 to 1.1 for eight in ten. About a quarter of those were measured as diffusivities, which we multiplied by our own heat capacities. For 19 oxide and nitride films the median was 0.8 too, but that range was 0.5 to 1.6, and it predicted the changes between one laboratory's films no better than assuming none. In–Zn and In–Ga–Zn oxides read 0.45 to 0.75, and no oxide of Hf or Zr could be checked. Other temperatures are nearly unchecked, and the cold values can be much lower still, as Si₃N₄'s was at 100 K.", "at_300_k_w_per_m_k": 0.816, "along_x_y_and_z_at_300_k_w_per_m_k": [0.833, 0.785, 0.83], "by_temperature_w_per_m_k": {"100 K": 0.419, "150 K": 0.574, "200 K": 0.681, "250 K": 0.758, "300 K": 0.816, "400 K": 0.897, "500 K": 0.948, "600 K": 0.981}}, "dielectric_response": {"method": "Perturbation theory in r²SCAN+rVV10 by our DFT code, on a shifted 2×2×2 mesh, with the ions' part from the harmonic modes at Γ. One soft mode can dominate that part in a cell.", "known_error": "These weren't themselves checked against measurements. In 356 oxide cells both constants were a median 2% above those of a method in VASP, whose static constant erred by about 25% against measured oxides. That one was 1.6 to 1.8 times too high for five of nine films with much La or Zr, and only 0.4 to 0.6 of the four highest measured constants, those of Nb₂O₅, SrTa₂O₆, LaLuO₃ and a bismuth borate.", "electronic_dielectric_constant": 2.22, "static_dielectric_constant": 6.1, "mean_born_charges_e": {"Na": 1.07, "O": -1.61, "Si": 3.1}}, "run_times": ["r²SCAN+rVV10 relaxation, perturbation theory with a field and Allen–Feldman sums in our DFT code (99 atoms): 433 s on 16 vCPUs (AMD EPYC)."]}